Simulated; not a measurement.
{"formula": "YPt3P", "space_group": "P4mm", "property": "band gap", "method": {"name": "HSE06, without phonons or spin–orbit coupling, but for the values that name the coupling", "program": "our DFT code", "known_error": "In our tests HSE06 closed several narrow gaps, of up to 0.3 eV, and an optical one of 0.75 eV. A zero can also be false where the real crystal has a lower symmetry."}, "values": {"band_gap_eV": 0.0, "band_gap_with_spin_orbit_eV": 0.0}, "structure": {"cell": {"a": 3.977, "c": 5.485}, "sites": [["Y", "1a", 0, 0, 0], ["Pt", "1b", 0.5, 0.5, 0.1596], ["Pt", "2c", 0.5, 0, 0.5193], ["P", "1b", 0.5, 0.5, 0.7526]], "relaxed_in": "r²SCAN", "starting_structure": "a calculated one, made by putting other elements into a structure from the Materials Project or the Crystallography Open Database and relaxing it with the learned potential PET-OMat"}, "ground_state": {"method": "r²SCAN", "program": "our DFT code", "energy_above_hull_meV_per_atom": 0, "band_gap_eV": 0.0, "band_gap_with_spin_orbit_eV": 0.0, "magnetic_order": "none"}, "notes_on_the_results": {"notes": ["When HSE06 is made self-consistent with spin–orbit coupling, there is still no gap.", "The remaining notes are on the crystal's structure and ground state.", "An estimate puts this formula's other structure higher. It rests on a stored DFT result in VASP's r²SCAN, shifted by a fit to the scale of our DFT code's r²SCAN. Only the shift depends on a structure that a learned potential relaxed."]}, "run_times": {"this_property": ["Our DFT code, HSE06 single point with band energies (5 atoms, 245 k-points, bands at 9 k-points): 38 s on 16 vCPUs (AMD EPYC 9R45).", "Our DFT code, r²SCAN+SOC single point with band energies (5 atoms, 294 k-points, with a search for the band edges over many further k-points): 20 s on 16 vCPUs (AMD EPYC).", "Our DFT code, HSE06+SOC single point with band energies (5 atoms, 245 k-points, bands at 4 k-points): 3.5 min on 16 vCPUs (AMD EPYC).", "Together these used 72 vCPU-minutes."]}}